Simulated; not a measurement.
{"formula": "CoSb3", "space_group": "Im-3", "property": "the optical frequencies, with the atoms that move in each", "method": {"name": "lattice dynamics at Γ, starting from the crystal as relaxed in HSEsol", "program": "our DFT code", "run_in": "HSEsol", "as_run": ["Our DFT code calculated the vibrations at Γ by perturbation theory in HSEsol, for the relaxed crystal. The force constants come from a coarser k-mesh than usual, and are corrected by the change that r²SCAN shows between the two."], "in_general": "The harmonic frequencies at the zone centre of the primitive cell are calculated in the ground state's own method and magnetic order, for a metal or an insulator. They leave out the longitudinal shift, anharmonicity and the rest of the zone, so they can't show that a crystal is stable. Against 15 or more crystals' measurements, r²SCAN's and HSE06's highest frequency was typically 2 or 3% off, more if soft. Our DFT code gives the force constants, or VASP the forces on displaced atoms, from which our own scripts take them. The scripts impose the crystal's symmetry and the acoustic sum rule, and find the modes."}, "notes": ["Our DFT code calculated the vibrations at Γ by perturbation theory in HSEsol, for the relaxed crystal. The force constants come from a coarser k-mesh than usual, and are corrected by the change that r²SCAN shows between the two."], "values": {"lowest_optical_vibration_at_Γ_in_cm⁻¹": 87, "highest_vibration_at_Γ_without_the_longitudinal_shift_in_cm⁻¹": 293}, "structure": {"cell": {"a": 8.923}, "sites": [["Co", "8c", 0.25, 0.25, 0.25], ["Sb", "24g", 0, 0.1585, 0.3345]], "relaxed_in": "HSEsol", "starting_structure": "a measured one from the Crystallography Open Database"}, "notes_on_the_results": {"notes": ["Optical vibrations at Γ in cm⁻¹, each with the element that has the largest share of its kinetic energy: 87 (×3, 98% Sb), 92 (×3, 100% Sb), 118 (×3, 100% Sb), 120 (79% Sb), 128 (×3, 90% Sb), 140 (×2, 80% Sb), 147 (×2, 100% Sb), 155 (×3, 96% Sb), 163 (×3, 100% Sb), 164 (100% Sb), 187 (×3, 90% Sb), 187 (×3, 100% Sb), 191 (100% Sb), 200 (×2, 100% Sb), 264 (×3, 87% Co), 273 (79% Co), 273 (×3, 89% Co), 286 (×2, 80% Co), 293 (×3, 84% Co). In a polar crystal these are the transverse frequencies.", "Each element's frequency in cm⁻¹, if one of its atoms moved in every primitive cell, all in step, with the other atoms held, as a root mean square over sites and directions: Co 261 and Sb 154. The root mean square of all the frequencies at Γ, with the three acoustic ones as zero, is 187 cm⁻¹."]}, "run_times": {"this_calculation": ["Our DFT code, HSEsol DFPT Γ-point phonons with their ground state (16 atoms, 3×3×3 k-mesh): 24 min on 32 vCPUs (Intel Xeon).", "Our DFT code, r²SCAN DFPT Γ-point phonons with their ground state, 2 runs (16 atoms): 99 s (3×3×3 k-mesh) and 7.2 min (5×5×5 k-mesh) on 16 vCPUs (AMD EPYC).", "Together these used 15 vCPU-hours."]}}